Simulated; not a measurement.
{"formula": "La5Cu2Zn", "space_group": "I4/mcm", "property": "magnetic ground state among collinear orders", "method": {"name": "r²SCAN", "program": "dft", "known_error": "On metals with no moment on V to Ni or in an f shell in our tests, it told rightly whether a magnet has a net moment or is an antiferromagnet in 4 of 7, gave moments to 7 of 18 that have no magnetic order, and made weak magnets' moments several times too large. Its competing phases and elements may have used any of our builds. Put on one zero, their energies agreed within 0.13 meV per atom in nine of ten, but about one magnetic run in fifty ended in another state."}, "notes": ["The moments are spins alone, and a site's is that within a sphere whose radius is about 0.4 of its atom's shortest bond.", "A label such as La2 counts that element's sites, in the structure's order.", "The polarisation is averaged over about 0.1 eV."], "caution": "Some of these results are doubtful; see the notes after them.", "structure": {"cell": {"a": 8.369, "c": 12.69}, "sites": [["La", "4c", 0, 0, 0], ["La", "16l", 0.1597, 0.6597, 0.1459], ["Cu", "8h", 0.3775, 0.8775, 0], ["Zn", "4a", 0, 0, 0.25]], "relaxed_in": "r²SCAN", "starting_structure": "a calculated one from the Alexandria database"}, "values": {"magnetic_order": "ferromagnetic", "kind_of_order_is_decided_in_this_method": false, "net_moment_μB_per_formula_unit": 0.68, "magnetisation_T": 0.036, "site_moments_μB": {"La2": 0.06}, "spin_polarisation_at_fermi_level_percent": 1, "list_of_orders": [{"order": "parallel spins", "energy_meV_per_magnetic_atom": 0}, {"order": "no moments", "energy_meV_per_magnetic_atom": 5.7}]}, "ground_state": {"method": "r²SCAN", "program": "dft", "energy_above_hull_meV_per_atom": 33}, "notes_on_the_results": {"notes": ["By their coarse meshes of k-points, the list's energies can be several meV off.", "The magnetic order is undecided, since a rougher run with opposed spins, which are slight within the atomic spheres, ended near or below parallel spins and wasn't followed up. The values are for the lowest of the other states. DFT often gives a metal weak moments that the real one lacks, so this one's may not be real.", "No state is clearly lower than this one, of those found from seven collinear starts. The list's distances and energies, per magnetic atom, are from rougher runs with fewer k-points, on the structure relaxed from parallel spins. With the full k-points, and relaxed only where that promised a gain, the best other state lies 4.9 meV per magnetic atom higher. One rougher run, whose opposed spins are slight within the atomic spheres, ended 3.3 meV per magnetic atom above parallel spins, and isn't counted among the other states. So parallel spins may lead by less or not at all. The atoms that count as magnetic here are 4/5 of the La."]}}